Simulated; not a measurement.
{"formula": "Ba2RuO4", "space_group": "I4/mmm", "property": "surface energy and work function", "of": {"face": "(1 1 0)", "termination": "half a plane of O, with Ba2RuO2 at 1.42 Å beneath it as cut"}, "method": {"name": "r²SCAN on a slab", "program": "dft", "known_error": "In our r²SCAN tests on four faces of Fe and Ni, work functions were 0.25 to 1.0 eV too low, and Fe's mean surface energy matched measurement; other magnets' are untested."}, "notes": ["The slab was started in the crystal's magnetic order, and no other was tried at the face.", "The surface stress is rough: in our test on one face of a metal, it went from 0.8 to 1.9 N/m with the mesh and the thickness.", "The moments are sizes, for each element's outermost atoms, however deep those lie. Each is within a sphere whose radius is about 0.4 of its atom's shortest bond, so a change in that bond at the face changes the value by that alone.", "The cut leaves half of one plane on each side, and a face that ends in a whole plane can have very different values.", "The cut breaks 21.1 Ba–O (2.79 to 2.83 Å) and 5.3 Ru–O (2.00 Å) bonds per nm², for the two new faces together.", "The slab is bare and stoichiometric. A learned potential (PET-OMat) chose its cut and starting positions, from which r²SCAN relaxed it. A reconstruction may have been missed, and no other thickness was tried.", "The remaining notes are on the crystal's structure and ground state.", "Without a U, r²SCAN can turn an insulating oxide or halide with moments into a metal.", "r²SCAN can give a metal moments that are too large, or that the real one lacks, and can choose the wrong order."], "caution": "The crystal's structure or ground state is in some doubt; see the notes after the results.", "values": {"surface_energy_J_per_m2": 0.85, "work_function_eV": 3.62, "tensile_surface_stress_averaged_over_directions_N_per_m": 0.4, "outer_atoms_move_out_from_slab_middle_A": {"O": -0.18}, "moment_within_spheres_of_topmost_atoms_μB": {"Ru": 1.74}, "their_moment_within_spheres_in_the_crystal_μB": {"Ru": 1.14}}, "structure": {"cell": {"a": 4.002, "c": 13.385}, "sites": [["Ba", "4e", 0, 0, 0.3549], ["Ru", "2a", 0, 0, 0], ["O", "4c", 0, 0.5, 0], ["O", "4e", 0, 0, 0.1531]], "relaxed_in": "r²SCAN", "starting_structure": "a calculated one from the Materials Project", "slab": {"atoms": 28, "thickness_A": 11.3, "surface_cell": {"a": 5.66, "b": 7.27, "gamma": 112.9}}}, "ground_state": {"method": "r²SCAN", "program": "dft", "energy_above_hull_meV_per_atom": 0, "magnetic_order": "ferromagnetic", "kind_of_order_is_decided_in_this_method": false}, "notes_on_the_results": {"notes": ["The remaining notes are on the crystal's structure and ground state.", "The magnetic order is undecided, since the lowest states are too close to rank with confidence.", "The ground state leaves out spin–orbit coupling, which is strong on Ru, and can change or remove the moments, and with them the order and any gap."]}, "run_times": {"this_property": ["The learned potential PET-OMat, first guess at the structure, which DFT may not use (7 atoms): 13 s on 4 vCPUs (AMD EPYC).", "The learned potential PET-OMat, screening and relaxations of candidate slabs, 3 runs (at most 96 atoms): from 69 s (1 face) to 3.6 min (13 faces) on 16 vCPUs (AMD EPYC), summing to 6.7 min.", "r²SCAN relaxation in a fixed cell (14 atoms, 81 k-points, spin-polarised, cell with vacuum, 5 steps): 22 s on 16 vCPUs (AMD EPYC).", "r²SCAN single point, 2 runs (spin-polarised): 50 s (7 atoms, 1,960 k-points) and 63 s (14 atoms, 196 k-points, cell with vacuum) on 4 vCPUs.", "r²SCAN relaxation in a fixed cell, 4 runs (spin-polarised, cell with vacuum): from 78 s (21 atoms, 45 k-points, 7 steps) to 3.5 min (42 atoms, 25 k-points, 7 steps) on 16 vCPUs (AMD EPYC), summing to 8.1 min.", "r²SCAN single point, 7 runs (spin-polarised): from 34 s (7 atoms, 2,300 k-points) to 3.2 min (42 atoms, 56 k-points, cell with vacuum) on 16 vCPUs (AMD EPYC), summing to 12 min.", "Together these used 7.5 vCPU-hours.", "These runs were for 5 cuts of its faces together."]}}